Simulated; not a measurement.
{"formula": "ZrSe3", "space_group": "P2_1/m", "property": "point defect", "of": {"defect": "P on Se's site", "site": ["Se", "2e", 0.0446, 0.25, 0.8267]}, "method": {"name": "r²SCAN+rVV10 supercell at one k-point, searched from several starting structures in PBEsol, corrected for its size, and set against HSE06's band edges", "program": "VASP 6.6.1, with our DFT code for the band edges and the permittivity, and pydefect 0.10.1 for the correction", "known_error": "Twenty-four acceptors' levels were 0.26 eV from measured ones on average, and mostly too deep; formation energies were 0.5 eV off for Schottky and Frenkel pairs, nearly all in halides, and a like calculation of neutral oxygen vacancies was 0.8 eV off."}, "notes": ["Charges from +1 to −1 were calculated, in a supercell of 48 atoms whose images lie 10.3 Å apart. There, at one mean-value k-point, away from Γ, VASP relaxed nine defect structures with PBEsol, and then, with r²SCAN+rVV10, the best at each charge that the defect held. A relaxation stops, often at its first step in the second functional, once it is predicted to gain under 4 meV more in the first or 8 meV in the second, and that gain is counted. One that runs out of steps may have up to 50 meV left. The size correction (after Kumagai and Oba) uses a static permittivity of 6.9 to 17.4 by axis. Of three sites it is on the one that is lowest at a charge of −1, by 0.00 and 0.68 eV in PBEsol. Its other charges were started only there, and on another site its levels may differ.", "Only the nearest neighbours are listed, so longer bonds may be left out."], "caution": "The crystal's structure or ground state is in some doubt; see the notes after the results.", "values": {"host_band_gap_eV": 1.04, "stable_charges": [0, -1], "transition_levels": [{"charges": "0/-1", "above_valence_band_eV": 0.44, "below_conduction_band_eV": 0.6}], "formation_energy_with_fermi_level_at_valence_band_top_eV": {"+1": 1.3, "0": 1.25, "-1": 1.69}, "formation_energy_with_fermi_level_in_mid_gap_eV": 1.17, "growth_for_these_energies": {"favours_the_defect": "most", "chemical_potentials_from_elements_at_0_K_eV": {"P": 0.0, "Se": -0.26}, "in_equilibrium_with": ["elemental P", "solid ZrSe₂ from the Materials Project"]}, "unpaired_electrons": {"0": 1, "-1": 0}, "capture_of_a_carrier": {"charge_before": 0, "captures": "electron", "zero_phonon_line_eV": 0.6, "relaxation_energy_eV": 0.24, "mean_phonon_energy_meV": 25, "huang_rhys_factor": 9.7, "classical_barrier_to_nonradiative_capture_eV": 0.14, "emission_peak_if_radiative_eV": 0.36, "emission_width_at_300_K_eV": 0.27}}, "structure": {"cell": {"a": 5.438, "b": 3.762, "c": 9.494, "beta": 97.56}, "sites": [["Zr", "2e", 0.2144, 0.25, 0.3435], ["Se", "2e", 0.0446, 0.25, 0.8267], ["Se", "2e", 0.6141, 0.25, 0.8326], ["Se", "2e", 0.737, 0.25, 0.4456]], "relaxed_in": "r²SCAN+rVV10", "starting_structure": "a measured one from the Crystallography Open Database"}, "ground_state": {"method": "r²SCAN+rVV10", "program": "our DFT code", "energy_above_hull_meV_per_atom": 0, "magnetic_order": "none"}, "notes_on_the_results": {"notes": ["Aligned by the mean electrostatic potential, HSE06's valence-band top lies 0.21 eV below r²SCAN+rVV10's, and its conduction-band bottom 0.22 eV above r²SCAN+rVV10's, whose gap is 0.61 eV with the supercell's settings. Unless it is said below, a deep level stays put while those edges move, so its depth changes by that edge's shift.", "No positive state was found to be stable in the gap (though the crossing (+1/0) lies only 0.05 eV inside the valence band).", "At a charge of −1, it has 1 Se at 2.31 Å and 2 Zr at 2.58 Å, where Se had 1 Se at 2.35 Å and 2 Zr at 2.74 Å. At a charge of 0, with one unpaired electron and 39% of the atoms' spin on one P, it has 1 Se at 2.25 Å and 2 Zr at 2.65 Å, where Se had 1 Se at 2.35 Å and 2 Zr at 2.74 Å, and lies 0.3 Å off the site.", "At a charge of 0 the defect can capture an electron from the conduction-band bottom, which frees 0.60 eV. The atoms then move, by 2.1 amu^½ Å in mass-weighted distance, and give 0.24 eV to phonons, so the emission peaks at 0.36 eV. Of that relaxation, 0.05 eV is the correction for the cell's size, mostly for the ions' polarisation beyond it. The motion and its forces are only those within the cell. By the forces that set off that motion, the phonons' mean energy is 25 meV, and so the Huang–Rhys factor is 9.7. That makes the band 0.18 eV wide at half its height in the cold, and 0.27 eV at 300 K. The two states' parabolas cross 0.14 eV up, which is the classical barrier to capture without light. Any error in HSE06's gap passes into these energies. Stiff modes rule the phonons' mean energy, so the Huang–Rhys factor is a lower bound. In our tests in GaN, this method's emission peaks were 0.15 to 0.9 eV too low.", "The remaining notes are on the crystal's structure and ground state.", "At its size, the gap in r²SCAN+rVV10 is typically 20 to 40% too narrow, by our tests, and can be under half the real one."]}, "run_times": {"this_property": ["Our DFT code, r²SCAN single point, 2 runs (8 atoms): 15 s (48 k-points) and 20 s (210 k-points) on 4 vCPUs (Intel Xeon).", "Our DFT code, r²SCAN single point with band energies (8 atoms, 120 k-points, bands at 191 k-points): 21 s on 16 vCPUs (Intel Xeon).", "Our DFT code, r²SCAN single point with band energies, 4 runs (8 atoms, 120 k-points): from 7 s (bands at 4 k-points) to 17 s (bands at 29 k-points) on 4 vCPUs, summing to 49 s.", "Our DFT code, HSE06 single point with band energies (8 atoms, 80 k-points, bands at 4 k-points): 56 s on 16 vCPUs (AMD EPYC).", "Our DFT code, r²SCAN DFPT Γ-point phonons, permittivity and Born charges with their ground state (8 atoms, 120 k-points, 480-point k-mesh for the density and further k-points of its own for the field's response): 7.6 min on 16 vCPUs (Intel Xeon).", "pydefect, finite-size charge corrections, 11 runs: 2 to 3 s each on 4 vCPUs (AMD EPYC), summing to 30 s.", "Its runs, timed or not, include those on the perfect crystal, and any on an element, but not those behind its hull of competing phases."]}}